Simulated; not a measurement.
{"formula": "Cs2SnI3Cl", "space_group": "Immm", "property": "effective masses", "method": {"name": "r²SCAN+rVV10 without spin–orbit coupling or phonons, as the bare bands' conductivity masses, averaged over each edge's carriers at 300 K", "program": "The DFT code and BoltzTraP2 26.3.1", "known_error": "In our tests against HSE06 with spin–orbit coupling, r²SCAN's mean masses were 8% off for the electrons of 12 semiconductors and 13% off for the holes of nine, which were mostly too light."}, "notes": ["A carrier's mass is the harmonic mean over directions.", "The distance to the next band is the least at one k-point, among the states within 0.1 eV of the edge.", "Spin–orbit coupling on its heavy atoms can change the masses markedly.", "Values are capped at 50 mₑ. A heavier mass is only rough, and the interpolation's noise can make it far too light.", "Coordinates of k are in the reciprocal axes of the conventional cell.", "The remaining notes are on the crystal's structure and ground state.", "With spin–orbit coupling a gap in r²SCAN+rVV10 is usually too narrow, so it needn't be nearer the real one than the gap without."], "caution": "The crystal's structure or ground state is in some doubt; see the notes after the results.", "structure": {"cell": {"a": 5.522, "b": 6.098, "c": 19.31}, "sites": [["Cs", "4i", 0, 0, 0.3608], ["Sn", "2a", 0, 0, 0], ["I", "2d", 0.5, 0, 0.5], ["I", "4i", 0, 0, 0.1645], ["Cl", "2b", 0, 0.5, 0.5]], "relaxed_in": "r²SCAN+rVV10", "starting_structure": "a calculated one from the Alexandria database"}, "values": {"electron_mass_mₑ": 0.15, "electron_masses_by_direction_mₑ": {"along b": 0.053, "along a": 1.2, "along c": "over 50"}, "electron_density_of_states_mass_mₑ": 0.99, "effective_density_of_conduction_states_at_300_K_per_cm3": 2.5e+19, "conduction_bottom_at": "zone-boundary point k = (0.5, 0.5, 0)", "distance_to_the_next_conduction_band_eV": 0.4, "hole_mass_mₑ": 0.16, "hole_masses_by_direction_mₑ": {"along b": 0.074, "along a": 0.18, "along c": "over 50"}, "hole_density_of_states_mass_mₑ": 0.6, "effective_density_of_valence_states_at_300_K_per_cm3": 1.2e+19, "valence_top_at": "zone-boundary point k = (0.5, 0.5, 0)", "distance_to_the_next_valence_band_eV": 1.84}, "ground_state": {"method": "r²SCAN+rVV10", "program": "dft", "energy_above_hull_meV_per_atom": 31, "magnetic_order": "none"}, "notes_on_the_results": {"notes": ["Electrons, whose edge lies at the zone-boundary point k = (0.5, 0.5, 0): 0.053 mₑ along b, 1.19 along a and 330 along c, with a harmonic mean of 0.15. Their density-of-states mass, with all bands and valleys, is 0.99 mₑ. At the edge's own wavevector, the next band lies 0.46 eV higher. Among the states within 0.1 eV of the edge, that vertical distance falls to about 0.40 eV.", "Holes, whose edge lies at the zone-boundary point k = (0.5, 0.5, 0): 0.074 mₑ along b, 0.18 along a and 500 along c, with a harmonic mean of 0.16. Their density-of-states mass, with all bands and valleys, is 0.60 mₑ. At the edge's own wavevector, the next band lies 1.94 eV lower. Among the states within 0.1 eV of the edge, that vertical distance falls to about 1.84 eV.", "The remaining notes are on the crystal's structure and ground state.", "At its size, the gap in r²SCAN+rVV10 is typically 20 to 40% too narrow, by our tests, and can be under half the real one."]}, "run_times": {"this_property": ["r²SCAN+rVV10 single point with band energies (7 atoms, 32 k-points, bands at 40 k-points): 15 s on 4 vCPUs (Intel Xeon).", "r²SCAN+rVV10 single point with band energies, 5 runs (7 atoms, 32 k-points): from 12 s (bands at 320 k-points) to 19 s (bands at 234 k-points) on 16 vCPUs, summing to 82 s.", "BoltzTraP2, band interpolation and Boltzmann transport (7 atoms, 3 bands, 593 irreducible k-points): 18 s on 4 vCPUs (Intel Xeon).", "Together these used 24 vCPU-minutes."]}}